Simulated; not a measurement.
{"formula": "BaMoF5", "space_group": "P2_12_12_1", "property": "effective masses", "method": {"name": "r²SCAN+U without spin–orbit coupling or phonons, as the bare bands' conductivity masses, averaged over each edge's carriers at 300 K", "program": "The DFT code and BoltzTraP2 26.3.1"}, "notes": ["A carrier's mass is the harmonic mean over directions.", "The distance to the next band is the least at one k-point, among the states within 0.1 eV of the edge.", "A density-of-states mass is that of one band with both spins which would hold as many carriers.", "The moments are held in their order, which a real crystal may have lost at 300 K. Another order, even of nearly the same energy, can halve or double a heavy mass.", "Values are capped at 50 mₑ. A heavier mass is only rough, and the interpolation's noise can make it far too light.", "These masses can depend strongly on the U, and with the same U two codes differed by a quarter in one of our tests. Real carriers in such a crystal may hop as small polarons, which are left out.", "Coordinates of k are in the reciprocal axes of the conventional cell.", "The remaining notes are on the crystal's structure and ground state.", "The gap in r²SCAN+U may be too narrow, but a U on Mo or W can also open a gap in a crystal that is really a metal.", "r²SCAN+U can choose the wrong magnetic order, or give one to a crystal that really has none."], "caution": "Some of these results are doubtful; see the notes after them.", "structure": {"cell": {"a": 4.803, "b": 6.114, "c": 14.131}, "sites": [["Ba", "4a", 0.3481, 0.1476, 0.1608], ["Mo", "4a", 0.0323, 0.1299, 0.411], ["F", "4a", 0.1415, 0.8829, 0.0094], ["F", "4a", -0.1271, 0.8825, 0.4907], ["F", "4a", 0.3167, 0.6312, 0.1705], ["F", "4a", 0.3113, 0.1094, 0.825], ["F", "4a", 0.3088, 0.6203, 0.8287]], "relaxed_in": "r²SCAN+U (U = 2.7 eV on Mo)", "starting_structure": "a guess, made by putting other elements into another crystal's structure, and relaxing or resizing it with learned potentials"}, "values": {"electron_mass_mₑ": 4.7, "electron_masses_by_direction_mₑ": {"along b": 3.2, "along c": 5.2, "along a": 7.3}, "electron_density_of_states_mass_mₑ": 3.0, "effective_density_of_conduction_states_at_300_K_per_cm3": 1.3e+20, "conduction_bottom_at": "Γ", "distance_to_the_next_conduction_band_of_its_spin_eV": 0.0, "distance_to_the_conduction_bottom_of_the_other_spin_eV": 0.04, "hole_mass_mₑ": 10, "hole_masses_by_direction_mₑ": {"along a": 3.4, "along c": "over 50", "along b": "over 50"}, "hole_density_of_states_mass_mₑ": 9.8, "effective_density_of_valence_states_at_300_K_per_cm3": 7.7e+20, "valence_top_at": "near k = (0, 0.27, 0)", "distance_to_the_next_valence_band_of_its_spin_eV": 0.0, "distance_to_the_valence_top_of_the_other_spin_eV": "over 3"}, "ground_state": {"method": "r²SCAN+U", "program": "dft", "energy_above_hull_meV_per_atom": 0, "magnetic_order": "ferromagnetic", "kind_of_order_is_decided_in_this_method": false}, "notes_on_the_results": {"notes": ["Holes, whose edge lies at a point near k = (0, 0.27, 0): 3.38 mₑ along a, 280 along c and 610 along b, with a harmonic mean of 9.97. Their density-of-states mass, that of one band with both spins which would hold as many carriers as all their valleys do, is 9.76 mₑ. At the edge's own wavevector, the next band of its spin lies 0.01 eV lower. Among the states within 0.1 eV of the edge, that vertical distance falls to zero. The other spin's edge lies about 3.02 eV lower.", "The remaining notes are on the crystal's structure and ground state.", "The crystal's relaxation moved far from the starting structure.", "The magnetic order is undecided, since the lowest states are too close to rank with confidence.", "The gap depends on the order: in r²SCAN+U and on the same k-points, another state, with opposed spins and no net moment, has a gap that is 0.22 eV wider."], "on_the_method": {"known_error": "We have no test on magnets or on bands as narrow as its electrons' and holes', whose masses depend strongly on the functional and the U, and whose real carriers often hop as small polarons."}}, "run_times": {"this_property": ["r²SCAN+U single point with band energies, 6 runs (28 atoms, 96 k-points, spin-polarised): from 35 s (bands at 33 k-points) to 4.9 min (bands at 320 k-points) on 16 vCPUs, summing to 13 min.", "BoltzTraP2, band interpolation and Boltzmann transport (28 atoms, 26 bands, 194 irreducible k-points): 7 s on 4 vCPUs (AMD EPYC).", "Together these used 3.4 vCPU-hours."]}}